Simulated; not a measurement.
{"formula": "Li4Au2CdAl", "space_group": "P-4m2", "property": "Bader charges", "method": {"name": "r²SCAN, with Bader's analysis of the density", "program": "our DFT code", "known_error": "In our tests on over 100 crystals, our DFT code's and VASP's mean charges of an element differed by 0.01 e in the median, and by about 0.3 e at most, in perchlorates, where our DFT code's match a calculation with all the electrons."}, "notes": ["A Bader charge is not an oxidation state: in a salt it's usually smaller, and in an alloy it also counts how the atoms share the space.", "Our own script averages the atoms' charges, and gives any maximum of the density on a bond between two like atoms of a non-metal or metalloid to those atoms.", "Electrons between the atoms, as in an electride, count as an atom's unless the density has a maximum there.", "The values leave out spin–orbit coupling."], "structure": {"cell": {"a": 4.413, "c": 6.464}, "sites": [["Li", "1a", 0, 0, 0], ["Li", "1c", 0.5, 0.5, 0.5], ["Li", "2g", 0, 0.5, 0.2568], ["Au", "2g", 0, 0.5, 0.7205], ["Cd", "1b", 0.5, 0.5, 0], ["Al", "1d", 0, 0, 0.5]], "relaxed_in": "r²SCAN", "starting_structure": "a calculated one from the Open Quantum Materials Database"}, "values": {"mean_charges_e": {"Li": 0.85, "Au": -2.19, "Cd": -0.29, "Al": 1.27}, "mean_basin_volumes_Å3": {"Li": 3.6, "Au": 36.8, "Cd": 25.8, "Al": 12.1}}, "ground_state": {"method": "r²SCAN", "program": "our DFT code", "energy_above_hull_meV_per_atom": 0, "magnetic_order": "none"}, "run_times": {"this_property": ["Our DFT code, r²SCAN single point with Bader charges (8 atoms, 720 k-points): 12 s on 4 vCPUs (AMD EPYC)."]}}